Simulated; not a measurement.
{"formula": "Y6OsBr10", "space_group": "P-1", "property": "electric field gradients and quadrupole couplings", "method": {"name": "r²SCAN+rVV10", "program": "dft", "known_error": "In our tests on 74 crystals, 83 quadrupole couplings of various elements lay typically 10% from the measured ones, and within 25% four times in five, though small ones can be far off."}, "notes": ["The gradients are for atoms at rest. Vzz is the tensor's principal value of largest size. A coupling is the size of eQVzz/h, for the isotope's tabulated quadrupole moment Q (Stone, IAEA, INDC(NDS)-0833, 2021). A site's number counts its element's sites in the structure's order. The gradients are calculated with harder PAW data than usual, which can change the gradients at elements other than Os by about a tenth.", "Spin–orbit coupling is left out, which can move the gradients at and beside Os. In our tests it moved some heavy elements' by next to nothing, and Bi's in Bi₂Se₃ by over half."], "caution": "Some of these results are doubtful; see the notes after them.", "structure": {"cell": {"a": 7.271, "b": 8.917, "c": 9.176, "alpha": 108.73, "beta": 97.29, "gamma": 105.91}, "sites": [["Y", "2i", 0.0257, 0.7087, 0.9113], ["Y", "2i", 0.1257, 0.0457, 0.7433], ["Y", "2i", 0.3788, 0.1476, 0.1871], ["Os", "1a", 0, 0, 0], ["Br", "2i", 0.0903, 0.372, 0.8229], ["Br", "2i", 0.1962, 0.73, 0.642], ["Br", "2i", 0.267, 0.0876, 0.4639], ["Br", "2i", 0.3636, 0.4702, 0.2792], ["Br", "2i", 0.4452, 0.8176, 0.087]], "relaxed_in": "r²SCAN+rVV10", "starting_structure": "a guess, made by putting other elements into another crystal's structure, and relaxing or resizing it with learned potentials"}, "values": {"sites": {"Y1": {"Vzz_1e21_V_per_m2": 0.61, "asymmetry": 0.84}, "Y2": {"Vzz_1e21_V_per_m2": -8.86, "asymmetry": 0.32}, "Y3": {"Vzz_1e21_V_per_m2": -9.11, "asymmetry": 0.38}, "Br1": {"Vzz_1e21_V_per_m2": -11.5, "asymmetry": 0.68, "isotope": "79Br", "quadrupole_coupling_size_MHz": 85.9, "highest_NQR_line_MHz": 46.1}, "Br2": {"Vzz_1e21_V_per_m2": 2.45, "asymmetry": 0.49, "isotope": "79Br", "quadrupole_coupling_size_MHz": 18.3, "highest_NQR_line_MHz": 9.52}, "Br3": {"Vzz_1e21_V_per_m2": -11.6, "asymmetry": 0.79, "isotope": "79Br", "quadrupole_coupling_size_MHz": 86.3, "highest_NQR_line_MHz": 47.4}, "Br4": {"Vzz_1e21_V_per_m2": -6.71, "asymmetry": 0.46, "isotope": "79Br", "quadrupole_coupling_size_MHz": 50.1, "highest_NQR_line_MHz": 25.9}, "Br5": {"Vzz_1e21_V_per_m2": 5.7, "asymmetry": 0.56, "isotope": "79Br", "quadrupole_coupling_size_MHz": 42.5, "highest_NQR_line_MHz": 22.4}}}, "ground_state": {"method": "r²SCAN+rVV10", "program": "dft", "energy_above_hull_meV_per_atom": 3, "magnetic_order": "none"}, "notes_on_the_results": {"notes": ["By Löwdin's projections, Os's d orbitals hold 7.14 electrons, and dxy + dx²−y² − (dxz + dyz)/2 − dz² is −0.03, with z along the axis of Vzz. These counts move charge from anions to cations, so they compare only between sites with like neighbours, and to about 0.03 electron. A positive imbalance makes Vzz more positive, but uneven p orbitals, which aren't counted, often outweigh it.", "Where the asymmetry is near 1, Vzz's sign and axis say little.", "The remaining notes are on the crystal's structure and ground state.", "In r²SCAN+rVV10, a gap as narrow as this crystal's is often half the real one, or less."]}, "run_times": {"this_property": ["r²SCAN+rVV10 single point with electric field gradients (17 atoms, 80 k-points, 800 eV cutoff): 86 s on 16 vCPUs (Intel Xeon).", "r²SCAN+rVV10 single point (17 atoms, 80 k-points): 34 s on 16 vCPUs (Intel Xeon).", "Together these used 32 vCPU-minutes."]}}